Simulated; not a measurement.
{"formula": "Na3EuTi2Nb2O12", "space_group": "P1", "property": "magnetic ground state among collinear orders", "method": {"name": "r²SCAN", "program": "dft", "known_error": "On compounds whose moments are Eu's in our tests, it told rightly whether a magnet has a net moment or is an antiferromagnet in 40 of 65, gave a net moment to 25 of the 51 antiferromagnets, and gave moments to all 6 that have no magnetic order. Its competing phases and elements may have used any of our builds. Put on one zero, their energies agreed within 0.13 meV per atom in nine of ten, but about one magnetic run in fifty ended in another state."}, "notes": ["The moments are spins alone, and a site's is that within a sphere whose radius is about 0.4 of its atom's shortest bond.", "A label such as O12 counts that element's sites, in the structure's order.", "r²SCAN puts Eu's filled 4f levels too high, which narrows the gap of a compound of divalent Eu or closes it, and its volume can be 5% too small. It also binds trivalent Eu too weakly, by about 0.6 eV for each Eu atom beyond its usual error, in our test against measurement.", "Beside the open 4f shell of trivalent Ce, Eu or Yb, the gap in r²SCAN usually opens at the 4f levels, and was 4 to 8 times too narrow in our tests on five oxides."], "caution": "Some of these results are doubtful; see the notes after them.", "values": {"magnetic_order": "ferromagnetic", "kind_of_order_is_decided_in_this_method": false, "net_moment_μB_per_formula_unit": 6.0, "magnetisation_T": 0.3, "site_moments_μB": {"Eu": 5.98, "O12": -0.04}, "list_of_orders": [{"order": "parallel spins", "energy_meV_per_magnetic_atom": 0}, {"order": "spins opposed in none of the Eu–Eu pairs at 5.43 Å, none at 5.50 Å and all at 7.73 Å", "energy_meV_per_magnetic_atom": 0.0}, {"order": "spins opposed in none of the Eu–Eu pairs at 5.43 Å, all at 5.50 Å and all at 7.73 Å", "energy_meV_per_magnetic_atom": 0.4}, {"order": "spins opposed in none of the Eu–Eu pairs at 5.43 Å, all at 5.50 Å and none at 7.73 Å", "energy_meV_per_magnetic_atom": 0.4}, {"order": "spins opposed in all of the Eu–Eu pairs at 5.43 Å, none at 5.50 Å and all at 7.73 Å", "energy_meV_per_magnetic_atom": 1.2}]}, "structure": {"cell": {"a": 5.433, "b": 5.499, "c": 7.726, "alpha": 90, "beta": 89.92, "gamma": 90.04}, "sites": [["Na", "1a", 0, 0, 0], ["Na", "1a", 0.003, 0.9496, 0.5017], ["Na", "1a", 0.4897, 0.4885, 0.0032], ["Eu", "1a", 0.4909, 0.4405, 0.5022], ["Ti", "1a", -0.0084, 0.4694, 0.2575], ["Ti", "1a", 0.5057, 0.969, 0.7506], ["Nb", "1a", -0.0067, 0.4765, 0.7616], ["Nb", "1a", 0.5022, 0.9701, 0.24], ["O", "1a", 0.0493, 0.4651, 0.0041], ["O", "1a", 0.204, 0.2157, 0.2993], ["O", "1a", 0.2047, 0.2144, 0.7032], ["O", "1a", 0.2875, 0.6972, 0.2897], ["O", "1a", 0.2888, 0.6998, 0.7137], ["O", "1a", 0.4238, 0.9953, 0.999], ["O", "1a", 0.5576, 0.0038, 0.5032], ["O", "1a", 0.6889, 0.2929, 0.7682], ["O", "1a", 0.6918, 0.2945, 0.2364], ["O", "1a", 0.7816, 0.7888, 0.7869], ["O", "1a", 0.7856, 0.786, 0.2131], ["O", "1a", 0.9127, 0.5212, 0.4994]], "relaxed_in": "r²SCAN", "starting_structure": "a calculated one from the Materials Project"}, "ground_state": {"method": "r²SCAN", "program": "dft", "energy_above_hull_meV_per_atom": 11}, "notes_on_the_results": {"notes": ["By their coarse meshes of k-points, the list's energies can be several meV off.", "Its Eu has a moment of about 6 μB, which marks it as trivalent, or nearly so. The real trivalent ion has no moment in its ground state, since its orbital moment, which is left out here, cancels its spin. r²SCAN also puts its one empty majority-spin 4f level at or just above the Fermi level, which closes any real gap or makes it far too narrow.", "The magnetic order is undecided, since the lowest states are too close to rank with confidence. One of them has opposed spins and no net moment, and the values are for another.", "This is the lowest state found from eight collinear starts. The list's distances and energies, per Eu, are from rougher runs with fewer k-points, on the structure relaxed from parallel spins. With the full k-points, and relaxed only where that promised a gain, the best other state lies within 0.1 meV per Eu of it. In the rougher runs, an opposed order at +1.5 meV per Eu has a gap in r²SCAN that is 0.12 eV wider than parallel spins'. The list leaves out further states, from +1.3 up."]}}